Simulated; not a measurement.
{"formula": "ZrS2Br2", "space_group": "P-1", "property": "relaxed structure and formation energy", "method": {"name": "r²SCAN+rVV10", "program": "dft", "known_error": "On layered crystals in our tests, it missed measured formation enthalpies by 0.08 eV per atom and volumes by 1.9% on average. Its competing phases and elements may have used any of our builds. Put on one zero, their energies agreed within 0.13 meV per atom in nine of ten, but about one magnetic run in fifty ended in another state."}, "notes": ["The hull is built from a list of measured and predicted phases of these elements, in the same method. Most of those were relaxed by a learned potential and then loosely by DFT, which in a few left the potential's cell as it was.", "In our tests the cohesive energies of 22 transition metals missed by 0.4 eV per atom on average, and a compound carries its elements' errors in proportion.", "A label such as S1 counts that element's sites, in the structure's order.", "Our list of phases has no other structure of this formula, so none was compared.", "The gap in r²SCAN+rVV10 is typically 20 to 30% too narrow, by our tests."], "structure": {"cell": {"a": 6.745, "b": 6.908, "c": 7.214, "alpha": 66.9, "beta": 68, "gamma": 60.88}, "sites": [["Zr", "2i", 0.139, 0.2185, 0.0018], ["S", "2i", 0.0591, 0.585, 0.692], ["S", "2i", 0.2375, 0.4656, 0.1198], ["Br", "2i", 0.182, 0.9836, 0.7539], ["Br", "2i", 0.4084, 0.8406, 0.2458]], "relaxed_in": "r²SCAN+rVV10", "before_relaxation": {"source": "a calculated one from the Open Quantum Materials Database", "space_group": "P-1", "cell": {"a": 6.874, "b": 6.985, "c": 7.898, "alpha": 68.96, "beta": 69.39, "gamma": 60.57}, "sites": [["Zr", "2i", 0.1409, 0.2174, 0.0003], ["S", "2i", 0.0494, 0.5764, 0.7228], ["S", "2i", 0.2356, 0.4714, 0.1034], ["Br", "2i", 0.1681, 0.9793, 0.7758], ["Br", "2i", 0.4153, 0.8549, 0.2242]]}}, "values": {"formation_energy_eV_per_atom": -1.375, "energy_above_hull_meV_per_atom": 0, "cohesive_energy_eV_per_atom": 4.39, "band_gap_eV": 1.62, "gap_is_direct": false, "least_direct_gap_eV": 1.68, "density_g_per_cm3": 3.98, "volume_Å3_per_atom": 26.3, "magnetic_order": "none", "dimensions_of_bonding": 2, "is_polar": false, "nearest_neighbours_Å": {"S–S": 2.06, "Zr–S": 2.6, "Zr–Br": 2.71}, "neighbours": {"Zr": "4 S (2 at 2.60, 1 at 2.61 and 1 at 2.62 Å) and 4 Br at 2.71 to 2.82 Å", "S1": "1 S at 2.06 Å and 2 Zr at 2.61 and 2.62 Å", "S2": "1 S at 2.06 Å and 2 Zr at 2.60 Å", "Br1": "2 Zr at 2.71 and 2.81 Å (101° apart)", "Br2": "2 Zr at 2.72 and 2.82 Å (102° apart)"}, "shortest_distances_of_other_pairs_Å": {"Zr–Zr": 3.39}, "lowest_mixture_of_other_formulas": [{"formula": "ZrBr4", "space_group": "P2/c", "share_of_atoms": 0.5, "formation_energy_eV_per_atom": -1.582, "structure_is_by_analogy": true}, {"formula": "ZrS3", "space_group": "P2_1/m", "share_of_atoms": 0.4, "formation_energy_eV_per_atom": -1.439, "structure_is_from": "the Materials Project"}, {"formula": "S", "share_of_atoms": 0.1}], "energy_above_that_mixture_meV_per_atom": -8}, "notes_on_the_results": {"notes": ["DFT reaches this structure both by itself and after a learned potential has taken the relaxation's first steps. No distortion of lower symmetry was looked for, except any that an order of spins or orbitals brings, so the crystal may be unstable against one.", "Through its 4 S and 4 Br, Zr shares a face with 1 Zr, and edges with 2 Zr.", "The strongest bonds, judged by their lengths, form layers, and the shortest contact between those is S–Br at 3.60 Å.", "The formation energy is relative to ω-Zr (lower in r²SCAN+rVV10 than its usual form), orthorhombic S₈ and solid Br₂.", "No moments survive from a start with parallel spins.", "The band gap is indirect, from a point near k = (0.42, 0.2, −0.28) to a point near k = (0.22, 0.17, −0.03). The least direct gap lies at a point near k = (0.43, 0.26, −0.17). Here k is in the reciprocal axes of the conventional cell."]}, "run_times": {"relaxation_and_ground_state": ["The learned potential PET-MAD, first guess at the structure, which DFT may not use (10 atoms): 20 s on 4 vCPUs (AMD EPYC).", "r²SCAN+rVV10 single point, 2 runs (10 atoms, 48 k-points, spin-polarised): 7 to 12 s each on 16 vCPUs (Intel Xeon).", "r²SCAN+rVV10 relaxation, 4 runs (10 atoms): from 5 s (3×3×3 k-mesh, 2 steps) to 13 s (180 k-points, 2 steps) on 16 vCPUs (Intel Xeon), summing to 41 s.", "r²SCAN+rVV10 single point with band energies, 3 runs (10 atoms, 48 k-points): from 6 s (bands at 45 k-points) to 8 s (bands at 156 k-points) on 16 vCPUs (Intel Xeon), summing to 20 s.", "Together these used 23 vCPU-minutes."]}}